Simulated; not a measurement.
{"material": "amorphous SiO₂/largely crystalline HfO₂ with an oxide layer of 50% Al and 50% Y", "family": "dipole layers between amorphous silica and largely crystalline hafnia", "design": {"dopant": "Y", "codopant": "Al", "share": 50}, "added_cations_1e14_per_cm2": {"Al": 3.63, "Y": 3.63}, "method": "Learned potentials made this structure. NEP89 quenched the two films, and PET-MAD relaxed them, and then, with every mass set to 25 u, melted the middle of the stack at 5000 K, held it at 3200 K for 4.5 ps, cooled it to 1400 K in 9 ps and then to 100 K, and relaxed it. r²SCAN at 500 eV (PAW, Γ point, dipole correction) then relaxed it for up to 12 steps, towards 0.12 eV/Å. Atoms tagged 0 stayed where the potentials put them, and those tagged 2 moved as one body. The undoped stacks' and crystalline oxides' values were calculated beforehand in the DFT code, with the same PAW files. A threshold shift is the vacuum step of a blank, which is the same stack with a layer of HfO₂, less this stack's.", "check_against_measurements": "This method missed its check: for six elements, differences between mean shifts were 0.32 V off, where 0.25 was allowed and predicting no change gives 0.44. That supports a large change's direction, and not its size. The other quantities are unchecked. Measured with Al alone, in other stacks: +40 mV for each 10¹⁴/cm² (Suarez-Segovia et al., IEEE Electron Device Letters), and +0.12 V for 0.56 nm of its oxide (Zheng et al., IEEE Transactions on Electron Devices, 2022). Measured with Y alone, in other stacks: −0.14 V for 0.1 nm of its oxide, and −0.22 V for 0.7 nm (Zheng et al., IEEE Transactions on Electron Devices, 2022).", "limits": "There is no silicon channel, gate metal or fixed charge, and the layer was put at the interface by hand. The potentials have no explicit long-range electrostatics. PET-MAD's energies favour large dipoles more than r²SCAN's do, so it probably exaggerates differences between layers. The slab's free faces can set its gap. The melt's height is fixed by an assumed volume for each oxide, which the added thickness mostly repeats.", "note": "This is one small glass. Its step scatters from glass to glass by 0.6 to 1.2 V, depending on the layer, so only the mean of many is a prediction. A state's shares are as the DFT code divides it among the atoms, and another division would give other shares.", "zero_of_the_shifts": "The blank only adds HfO₂ to HfO₂, which should shift nothing, yet its vacuum step lies 0.26 ± 0.05 V from that of the stack with no layer, for an unknown cause. So the zero of these shifts is unsure by about that much, and those from the blank were mostly more negative than the measured ones. This layer's mean shift is negative from the blank and positive from the stack with no layer, so the calculation doesn't show which way it moves a threshold.", "threshold_shift_of_all_cells_V": {"mean": -0.181, "standard_error": 0.07, "cells": 128, "mean_from_the_stack_with_no_layer": 0.084}, "r2SCAN": {"vacuum_step_hafnia_less_silica_eV": -1.985, "slab_gap_eV": 3.795, "highest_filled_state_shares": {"Si": 0.03, "O": 0.95, "Hf": 0.01, "Y": 0.02, "Al": 0.0}, "lowest_empty_state_shares": {"Si": 0.0, "O": 0.39, "Hf": 0.6, "Y": 0.0, "Al": 0.0}, "threshold_shift_V": 0.359, "largest_force_left_eV_per_angstrom": 0.119, "dopants": {"Al": {"effective_coordination_number": 4.08, "oxygen_bond_angstrom": 1.797, "share_of_its_oxygens_on_Si": 0.36, "share_of_its_oxygens_on_Hf": 0.5}, "Y": {"effective_coordination_number": 4.9, "oxygen_bond_angstrom": 2.237, "share_of_its_oxygens_on_Si": 0.47, "share_of_its_oxygens_on_Hf": 0.42}}, "Si_O_Si_bridges": 43, "oxygens_on_one_Si": 10, "O_O_bonds": 0}, "structure_from_the_learned_potentials": {"cell_angstrom": [10.5, 10.5, 29.0], "elements": "Si Si O O Si O O Si O Si Si Si O O O O Si Si O O O O Si O O O O O Si O Si O O O O O Si O Si O Si O O O O O O O O O Si O Si Si Si Si O Si O O O O O Si Si O O O O O O Si O O O O O O Hf O O O O O Hf O O Hf O Hf O O Hf O O O Hf Hf O Hf Hf O O Hf O O O O Hf Hf O Hf Hf Hf O O O O Hf O O O O O O O Hf O Hf Hf O O Hf O O O O Hf Hf Hf O Hf O O O O O O Y O Y O Y O O Al O O O Al O Y Al Al", "tags": "10011110111001011101001010100101101010011100011111101000111000010011101011221221211222222111112112122221121222212121111222111111212221212121112211111111111111111111", "positions_angstrom": [[6.52, 2.317, 11.474], [10.06, 7.42, 6.378], [2.42, 7.739, 7.516], [3.592, 8.201, 9.876], [9.994, 0.464, 14.583], [0.545, 3.782, 9.339], [6.272, 5.888, 10.044], [6.4, 3.985, 6.924], [5.806, 9.685, 10.786], [3.304, 1.764, 11.783], [8.705, 2.961, 13.411], [7.18, 6.887, 6.072], [9.618, 8.591, 7.43], [3.453, 0.985, 13.208], [2.889, 2.609, 8.44], [0.712, 9.466, 10.044], [0.947, 3.767, 12.536], [7.424, 4.782, 9.66], [6.654, 5.325, 5.982], [0.681, 5.038, 11.578], [2.307, 5.9, 5.72], [6.117, 7.909, 5.341], [5.097, 5.278, 11.068], [0.992, 3.598, 6.914], [4.252, 4.269, 10.052], [8.722, 7.001, 5.512], [0.43, 6.818, 9.938], [6.251, 1.048, 8.488], [8.091, 9.01, 7.794], [5.758, 4.951, 12.487], [3.432, 8.661, 8.366], [2.501, 0.803, 10.676], [4.266, 8.659, 12.493], [0.709, 1.144, 8.362], [4.892, 2.077, 11.438], [4.889, 4.062, 7.494], [0.042, 5.183, 10.116], [2.571, 5.163, 8.195], [4.986, 8.916, 5.966], [1.889, 8.078, 11.911], [1.645, 0.153, 9.409], [9.792, 8.18, 12.067], [0.806, 8.001, 5.474], [0.138, 6.085, 7.139], [6.625, 2.439, 6.343], [5.892, 0.033, 13.421], [7.378, 1.111, 10.818], [6.929, 3.529, 10.525], [10.005, 2.944, 12.446], [8.922, 5.22, 10.046], [3.432, 7.77, 11.395], [2.778, 10.134, 8.359], [0.443, 8.106, 10.959], [1.266, 2.675, 8.249], [3.678, 4.028, 8.56], [6.469, 0.862, 6.863], [3.854, 6.262, 11.501], [5.842, 9.31, 12.406], [7.264, 2.457, 12.889], [7.447, 4.266, 8.123], [7.717, 10.283, 6.807], [4.834, 8.659, 7.572], [3.55, 8.438, 5.279], [6.754, 0.078, 9.787], [1.484, 5.181, 6.969], [7.299, 7.582, 7.557], [2.272, 2.99, 11.974], [7.876, 9.525, 9.286], [9.11, 1.91, 14.662], [5.354, 0.035, 5.938], [6.947, 8.185, 12.866], [2.321, 7.546, 5.901], [7.575, 2.339, 17.96], [7.685, 9.484, 18.099], [3.658, 4.275, 23.67], [6.103, 7.769, 23.717], [7.703, 0.744, 20.034], [6.423, 6.017, 21.905], [7.54, 0.77, 22.185], [8.688, 7.007, 14.712], [3.702, 6.014, 21.709], [2.1, 6.041, 18.165], [2.795, 7.825, 19.915], [8.956, 9.517, 21.708], [7.54, 4.268, 22.191], [8.91, 7.77, 23.666], [3.657, 0.77, 23.66], [2.291, 7.766, 22.187], [6.098, 0.765, 23.71], [1.114, 4.077, 17.891], [4.914, 1.003, 19.24], [2.542, 4.121, 16.466], [9.074, 9.495, 19.586], [5.961, 0.334, 16.212], [8.904, 0.772, 23.662], [2.334, 9.681, 18.048], [1.228, 7.948, 18.217], [10.204, 6.017, 23.294], [10.379, 7.558, 19.674], [2.291, 4.269, 22.191], [4.956, 9.515, 23.289], [6.422, 2.52, 21.903], [1.176, 9.518, 21.907], [4.656, 4.049, 16.341], [6.058, 7.793, 16.096], [6.102, 4.264, 23.721], [10.135, 2.569, 17.693], [8.95, 2.523, 21.709], [4.954, 6.016, 23.297], [2.288, 0.769, 22.19], [3.701, 2.525, 21.71], [9.025, 5.973, 19.648], [7.543, 7.767, 22.191], [3.562, 2.515, 19.566], [1.172, 6.017, 21.9], [0.397, 0.501, 15.946], [5.336, 6.561, 18.891], [7.75, 7.732, 20.024], [8.942, 2.559, 19.515], [8.908, 4.275, 23.667], [3.704, 9.515, 21.704], [1.171, 2.518, 21.9], [2.536, 0.732, 20.148], [6.605, 4.64, 16.188], [2.482, 4.219, 20.098], [10.278, 4.978, 16.518], [0.783, 0.727, 17.858], [0.722, 7.421, 16.279], [10.203, 9.517, 23.296], [3.634, 5.86, 19.5], [0.853, 7.765, 23.717], [0.847, 0.769, 23.718], [4.953, 2.518, 23.296], [4.45, 4.006, 18.481], [0.851, 4.265, 23.717], [7.822, 4.302, 20.072], [3.66, 7.768, 23.659], [3.7, 9.705, 19.536], [10.202, 2.518, 23.294], [6.701, 7.626, 17.991], [4.29, 5.619, 15.128], [6.544, 0.646, 18.117], [6.427, 9.516, 21.897], [8.95, 6.02, 21.708], [8.978, 9.741, 14.421], [0.574, 0.391, 13.397], [8.502, 6.614, 17.663], [2.139, 2.27, 18.185], [2.3, 9.774, 13.652], [5.093, 9.184, 18.097], [8.521, 3.534, 16.256], [10.164, 0.838, 19.592], [6.522, 5.908, 14.329], [1.212, 4.372, 13.972], [3.825, 9.837, 15.239], [8.672, 8.316, 13.468], [8.382, 4.324, 14.192], [10.313, 9.403, 18.01], [4.716, 2.444, 15.293], [4.864, 0.835, 14.628], [10.274, 4.413, 19.445], [2.1, 5.721, 15.232], [9.602, 6.634, 16.166], [5.115, 9.264, 16.26]]}, "structure_after_r2SCAN": {"cell_angstrom": [10.5, 10.5, 29.0], "elements": "Si Si O O Si O O Si O Si Si Si O O O O Si Si O O O O Si O O O O O Si O Si O O O O O Si O Si O Si O O O O O O O O O Si O Si Si Si Si O Si O O O O O Si Si O O O O O O Si O O O O O O Hf O O O O O Hf O O Hf O Hf O O Hf O O O Hf Hf O Hf Hf O O Hf O O O O Hf Hf O Hf Hf Hf O O O O Hf O O O O O O O Hf O Hf Hf O O Hf O O O O Hf Hf Hf O Hf O O O O O O Y O Y O Y O O Al O O O Al O Y Al Al", "tags": "10011110111001011101001010100101101010011100011111101000111000010011101011221221211222222111112112122221121222212121111222111111212221212121112211111111111111111111", "positions_angstrom": [[6.424, 2.246, 11.439], [10.06, 7.42, 6.378], [2.42, 7.739, 7.516], [3.54, 8.087, 9.835], [9.909, 0.31, 14.256], [0.522, 3.757, 9.334], [6.245, 5.834, 10.062], [6.4, 3.985, 6.924], [5.706, 9.603, 10.632], [3.23, 1.668, 11.723], [8.649, 2.858, 13.255], [7.18, 6.887, 6.072], [9.618, 8.591, 7.43], [3.337, 0.943, 13.181], [2.889, 2.609, 8.44], [0.666, 9.382, 9.936], [0.838, 3.587, 12.384], [7.389, 4.718, 9.674], [6.654, 5.325, 5.982], [0.634, 4.983, 11.586], [2.307, 5.9, 5.72], [6.117, 7.909, 5.341], [5.048, 5.23, 11.051], [0.992, 3.598, 6.914], [4.211, 4.24, 10.052], [8.722, 7.001, 5.512], [0.408, 6.729, 9.863], [6.251, 1.048, 8.488], [8.091, 9.01, 7.794], [5.695, 4.786, 12.432], [3.432, 8.661, 8.366], [2.455, 0.648, 10.674], [4.158, 8.638, 12.397], [0.709, 1.144, 8.362], [4.803, 1.998, 11.372], [4.889, 4.062, 7.494], [-0.001, 5.131, 10.113], [2.571, 5.163, 8.195], [4.986, 8.916, 5.966], [1.79, 7.987, 11.846], [1.596, 0.102, 9.373], [9.681, 8.075, 11.897], [0.806, 8.001, 5.474], [0.138, 6.085, 7.139], [6.625, 2.439, 6.343], [5.824, -0.039, 13.224], [7.302, 1.016, 10.851], [6.87, 3.422, 10.455], [9.863, 2.848, 12.188], [8.878, 5.151, 10.096], [3.339, 7.696, 11.351], [2.778, 10.134, 8.359], [0.378, 8.037, 10.85], [1.266, 2.675, 8.249], [3.678, 4.028, 8.56], [6.469, 0.862, 6.863], [3.82, 6.209, 11.541], [5.742, 9.22, 12.245], [7.155, 2.408, 12.857], [7.447, 4.266, 8.123], [7.717, 10.283, 6.807], [4.834, 8.659, 7.572], [3.55, 8.438, 5.279], [6.718, 0.038, 9.75], [1.484, 5.181, 6.969], [7.299, 7.582, 7.557], [2.18, 2.893, 11.772], [7.889, 9.524, 9.284], [9.106, 1.774, 14.462], [5.354, 0.035, 5.938], [6.824, 8.07, 12.682], [2.321, 7.546, 5.901], [7.49, 1.964, 17.669], [7.579, 9.083, 17.777], [3.514, 3.87, 23.317], [5.959, 7.364, 23.365], [7.595, 0.336, 19.715], [6.279, 5.612, 21.553], [7.396, 0.364, 21.833], [8.609, 6.863, 14.471], [3.558, 5.609, 21.357], [1.968, 5.675, 17.871], [2.651, 7.449, 19.593], [8.813, 9.112, 21.356], [7.396, 3.863, 21.839], [8.767, 7.364, 23.314], [3.513, 0.365, 23.308], [2.147, 7.361, 21.835], [5.954, 0.36, 23.358], [1.04, 3.691, 17.573], [4.8, 0.616, 18.954], [2.515, 3.823, 16.221], [8.977, 9.086, 19.228], [5.893, 0.039, 15.971], [8.76, 0.366, 23.309], [2.244, 9.29, 17.703], [1.127, 7.579, 17.903], [10.061, 5.612, 22.942], [10.241, 7.194, 19.344], [2.147, 3.863, 21.839], [4.812, 9.11, 22.936], [6.278, 2.114, 21.551], [1.033, 9.113, 21.555], [4.613, 3.852, 16.151], [5.965, 7.532, 15.764], [5.958, 3.859, 23.368], [10.064, 2.174, 17.353], [8.806, 2.117, 21.357], [4.81, 5.61, 22.944], [2.144, 0.364, 21.837], [3.557, 2.12, 21.358], [8.907, 5.576, 19.305], [7.399, 7.362, 21.838], [3.446, 2.114, 19.23], [1.028, 5.611, 21.548], [0.473, 0.152, 15.522], [5.159, 6.201, 18.518], [7.596, 7.309, 19.675], [8.867, 2.171, 19.185], [8.765, 3.87, 23.314], [3.56, 9.11, 21.352], [1.027, 2.112, 21.547], [2.391, 0.335, 19.797], [6.542, 4.544, 16.093], [2.313, 3.806, 19.732], [10.221, 4.68, 16.287], [0.7, 0.35, 17.501], [0.669, 7.092, 15.953], [10.06, 9.111, 22.944], [3.498, 5.471, 19.186], [0.709, 7.36, 23.364], [0.703, 0.364, 23.366], [4.809, 2.112, 22.944], [4.373, 3.647, 18.26], [0.708, 3.86, 23.365], [7.691, 3.917, 19.72], [3.516, 7.363, 23.307], [3.583, 9.323, 19.203], [10.058, 2.113, 22.942], [6.586, 7.22, 17.646], [4.214, 5.41, 14.944], [6.46, 0.271, 17.866], [6.283, 9.111, 21.545], [8.806, 5.614, 21.356], [8.841, 9.634, 14.183], [0.403, 0.284, 13.001], [8.426, 6.258, 17.332], [2.079, 1.861, 17.804], [2.12, 9.73, 13.563], [5.014, 8.818, 17.811], [8.399, 3.32, 16.085], [10.052, 0.436, 19.237], [6.462, 5.779, 14.194], [1.077, 3.965, 13.89], [3.728, 9.658, 15.057], [8.545, 8.191, 13.262], [8.368, 4.208, 14.079], [10.217, 9.034, 17.641], [4.808, 2.255, 15.149], [4.79, 0.652, 14.468], [10.136, 4.0, 19.116], [2.044, 5.431, 14.97], [9.543, 6.324, 15.848], [5.028, 8.992, 15.987]]}, "run_times": ["melt and quench of 2 cells with the learned potential PET-MAD, 64 runs (164 atoms): 1,967 to 5,320 s each on 4 vCPUs (AMD EPYC, Intel Xeon).", "r²SCAN relaxation, 128 runs (164 atoms): 101 to 835 s each on 16 vCPUs (AMD EPYC, Intel Xeon).", "HSE06 single point, 4 runs (164 atoms): 487 to 615 s each on 16 vCPUs (AMD EPYC)."]}